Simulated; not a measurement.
{"what": "the Ge 2p and O 1s XPS lines at a defect", "defect": "a dangling bond on Ge, backed by two Si and one Ge", "place": "0.5 Å into the Si₀.₅Ge₀.₅ from interface 2, relaxed Si₀.₅Ge₀.₅(001) under SiO₂", "stack": "SiO₂ on relaxed Si₀.₅Ge₀.₅(001)", "series": ["XPS lines: the dangling bonds of one stack, in a stack of SiO₂ on relaxed Si₀.₅Ge₀.₅(001)", "XPS lines: the dangling bond left at site 109 in a stack of SiO₂ on relaxed Si₀.₅Ge₀.₅(001), and in stacks of the same bonding, by the channel's share of Ge"], "model": "The clean cell has 212 atoms and is 11.1 × 11.1 Å in the plane. It repeats 18 Å of Si₀.₅Ge₀.₅ and 12 Å of amorphous SiO₂, with no vacuum. In the plane the Si₀.₅Ge₀.₅ has r²SCAN's lattice constant (a = 5.550 Å). The alloy is ordered, but its atoms that bond to the film's anions are all Si, and those that bear H are Ge. Its band edges are those of a 16-atom cell, which in r²SCAN lay within 0.06 eV (about 10% of the gap) of the mean of six random 64-atom ones. The film is one small, fully bonded network of about 2.2 g/cm³, which stands in for the glass. The channel's atoms with one, two and three bonds to O number 5, 2 and 1 at interface 1, and 4, 3 and 2 at interface 2. The cell is one of 48 networks that were annealed by switching bonds under a model of springs, with four H atoms on chosen sorts of site. The learned potential PET-MAD relaxed the lowest, and r²SCAN chose among eight for a low energy, a clean gap, a small field in the channel and a usual density. The cell was aged until 47 anneals and pushes with PET-MAD proposed nothing that r²SCAN put 0.01 eV lower. r²SCAN then relaxed its atoms and its period. A real interface has many local structures, and this is only one.", "method": "XPS binding energies by ΔSCF in VASP 6.6.1, with plane waves to 420 eV and PAW potentials, in the screened hybrid HSE06, the meta-GGA r²SCAN and the GGA PBEsol, each self-consistent. A binding energy is the total energy with one core electron taken from one atom, less the ground state's, with the atoms held. The valence electrons relax about the hole. The hole is spherical and has no spin, and the other core electrons are frozen, so there are no multiplets, spin–orbit splittings, satellites or widths. The structures were relaxed beforehand in our DFT code's HSE06. The runs have the one k-point (¼, ¼, ¼). The electron leaves the cell, and the hole's periodic images are removed by this study's own solution of Komsa and Pasquarello's model, with the layers' calculated optical permittivities. That leaves a lone hole at its nearest interface, with the thick layer on each side going on for ever, and with any layer of under 8.5 Å between them as it is. No layer has free carriers. The defect has the lowest form that a search found near its site, from starts that were built by rule or proposed by learned potentials. It's named as it was built, and its bonds show what it became. Only a few of the added and near atoms have a hole. Most near ones were picked for a bond to an added atom or for the largest change of their potential in our DFT code, so they aren't typical. Each charge has the spin that a search for lower electronic states found in our DFT code, and keeps it with the hole. Of the charges that stayed at the defect, those given are up to three that HSE06 has lowest as the Fermi level crosses the gap of Si₀.₅Ge₀.₅, with the one at its top, and the neutral one of a bare O vacancy. None under −4 was tried, and those over +4 only for some impurities and added protons. The defect's own images are removed by that model too, with static permittivities, and its cell is lined up with the clean stack at the far atoms. The PAW files are Ge_d_GW, H, O and Si_GW. VASP's warning from BRMIX comes once, as a charged cell's run starts from neutral atoms' densities, and is harmless there. Where mixing didn't settle, a run went on by direct minimisation, and any error from FEXCP is that first try's.", "known_errors": "Against measurements, this study's HSE06 values (r²SCAN's at metals) were off on average by 0.32 eV (28.4%) in 55 shifts of atoms at interfaces or defects (with the right sign in 50 of the 51 of 0.3 eV or more), 0.33 eV (12.1%) in 16 shifts between layers (with the right sign in 16 of the 16 of 0.3 eV or more) and 0.42 eV (42% of a typical shift of 1 eV) in 38 lines counted from another element's or from a metal's Fermi level. Our marks are 25% with nine right signs in ten for each of the first two groups, and 0.5 eV for the third. By those, the first misses. Without GeO₂'s values, whose miss led us to change Ge's PAW file, the first group was 0.29 eV (26.6%) off, and the first misses. 49 more measured values have no calculated one. A measured peak's assignment to a bonding is itself often inferred, and some were measured on another shell, as Ga's and Ge's 3d. Of the shifts in the first two groups, Ge's 5 were 0.70 eV (39%) off, too small; O's 12 were 0.50 eV (32.1%) off. As a test of the frozen core, HSE06's shifts between gas molecules were set against all-electron ΔSCF in PySCF: Ge 2p was, on average over 4 shifts, 0.04 eV (1%) too large; O 1s was, on average over 15 shifts, 0.02 eV (1%) off. In r²SCAN, a cell of twice the area moved six shifts in three clean stacks by up to 0.04 eV (4% of a shift of 1 eV), and a 4 × 4 mesh of k-points by up to 0.01. A shift between two layers includes this model's interface dipole. Its error can only be judged from the band offsets, which have the functional's own error too. In our DFT code's HSE06 its barrier for electrons from Si₀.₅Ge₀.₅ into amorphous SiO₂, as a mean over its interfaces, is 0.82 eV (27%) under one laboratory's measurement. Over this study's defects the size checks average 0.02, 0.03 and 0.07 eV at charges 0, ±1 and ±2 (about 9, 3 and 6% of the initial-state changes), though far-reaching forms have none. At ±3 and ±4, where few have one, the correction for the defect's images averages 0.4 eV (25%). No higher charge has one, so those are the least sure. ", "notes": ["An unpaired electron splits the lines of the atoms that it lies on, and the values are of the mean.", "No value is given where it wasn't run, as r²SCAN's hole had drawn electrons into an empty level. That is so in HSE06 for Ge3 in charge 0.", "No value is given where the hole pulls an empty level under the filled ones, and draws electrons into it, which sudden photoemission need not do. That is so in r²SCAN and PBEsol for Ge3 in charge 0, and in PBEsol for O172 in charge 0."], "conventions": "A shift is positive where the binding energy is higher, and counts from a layer's mean line in the clean stack: Ge 2p from that of the Si₀.₅Ge₀.₅ and O 1s from that of the amorphous SiO₂. A mean line is that of the layer's regular inner atoms, with their mean initial state and the mean screening of up to three of them. A shift's initial-state part is that of the core's Kohn–Sham level in the ground state, and its final-state part is the rest, which comes from how the hole is screened. Each binding energy is calculated as a difference from the same line in a gas, and put on an absolute scale by the measured O 1s at 539.9 eV in H₂O (as given in Huang, J. Chem. Theory Comput., 20, 7990, 2024). A shift uses no measured value. The valence edge of Si₀.₅Ge₀.₅ is its bulk's, at the layer's middle in the clean stack, in each functional's own bands, and a crystal's includes spin–orbit coupling. Its distance from this cell's last filled level is our DFT code's, with r²SCAN's for PBEsol. A measurement from the Fermi level is higher by that level's height over the edge. An IAO charge is an atom's charge in our DFT code's intrinsic atomic orbitals, in HSE06, without the hole. Atoms keep their numbers in the clean stack. A depth counts from the plane that divides two layers, which an interface's own atoms can lie on either side of. Both interfaces are relaxed Si₀.₅Ge₀.₅(001) under SiO₂. Added atoms follow the last. A change is an atom's binding energy with the defect, less its own in the clean stack. Places in Å count from the defect's centre, with z across the layers. A size check is what a cell of twice the area, relaxed again, would add to a line's initial-state part, going by the potential at that atom in our DFT code's HSE06. The values don't include it.", "mean_lines_of_the_clean_stack": [{"line": "Ge 2p", "layer": "Si₀.₅Ge₀.₅", "inner_atoms": 36, "of_which_a_hole_counts_in_the_mean": 1, "shift_eV": "the zero", "Ge 2p binding energy from the valence edge of Si₀.₅Ge₀.₅, less that of gaseous GeH₄ from the vacuum, eV": {"HSE06": -7.76, "r²SCAN": -7.66, "PBEsol": -7.42}, "standard_deviation_of_their_initial_state_shifts_in_PBEsol_eV": 0.03, "slope_of_the_layer's_initial_state_shifts_along_z_in_PBEsol_eV_per_nm": 0.02, "part of the line that is screening by the other layers, in the continuum model, eV": 0.02}, {"line": "O 1s", "layer": "amorphous SiO₂", "inner_atoms": 32, "of_which_a_hole_counts_in_the_mean": 3, "shift_eV": "the zero", "O 1s binding energy from the valence edge of Si₀.₅Ge₀.₅, eV": {"HSE06": 532.8, "r²SCAN": 533.07, "PBEsol": 533.22}, "standard_deviation_of_their_initial_state_shifts_in_PBEsol_eV": 0.12, "slope_of_the_layer's_initial_state_shifts_along_z_in_PBEsol_eV_per_nm": 0.02, "part of the line that is screening by the other layers, in the continuum model, eV": -0.23}], "the_same_atoms_in_the_clean_stack": [{"atom": "Ge3", "place": "0.5 Å into the Si₀.₅Ge₀.₅ from interface 2", "bonds_angstrom": {"H109": 1.527, "Si108": 2.339, "Si12": 2.409, "Ge11": 2.473}, "iao_charge": -0.03, "Ge 2p shift, eV": {"HSE06": 0.26, "r²SCAN": 0.26, "PBEsol": 0.21}, "parts_of_PBEsol's_shift_eV": {"initial_state": -0.07, "final_state": 0.28}}, {"atom": "O172", "place": "1.6 Å into the amorphous SiO₂ from interface 2", "bonds_angstrom": {"Si136": 1.603, "Si108": 1.631}, "bond_angles_degrees": [135], "iao_charge": -0.91, "O 1s shift, eV": {"HSE06": -0.78, "r²SCAN": -0.78, "PBEsol": -0.79}, "parts_of_PBEsol's_shift_eV": {"initial_state": -0.14, "final_state": -0.65}}], "with_the_defect": [{"charge": "0", "net_spin_moment_mu_B": 1, "hirshfeld_spins_in_dft's_HSE06": {"Ge3": 0.59}, "Fermi levels at which our DFT code's HSE06 has it lowest of the charges that stayed at the defect, in eV over the valence edge of Si₀.₅Ge₀.₅ where that layer comes nearest, in a gap of 0.93 eV": [0.0, 0.14], "place": "0.5 Å into the Si₀.₅Ge₀.₅ from interface 2", "atoms_with_a_hole": [{"atom": "Ge3", "which": "0.0 Å from the defect's centre", "place": "0.5 Å into the Si₀.₅Ge₀.₅ from interface 2", "bonds_angstrom": {"Si108": 2.361, "Si12": 2.411, "Ge11": 2.467}, "bond_angles_degrees": [97, 108, 116], "iao_charge": -0.08, "size_check_eV": -0.01}, {"atom": "O172", "which": "3.4 Å from the defect's centre", "place": "1.6 Å into the amorphous SiO₂ from interface 2", "bonds_angstrom": {"Si136": 1.603, "Si108": 1.63}, "bond_angles_degrees": [135], "iao_charge": -0.91, "O 1s shift, eV": {"HSE06": -0.82, "r²SCAN": -0.83}, "change_eV": {"HSE06": -0.04, "r²SCAN": -0.05}, "size_check_eV": 0.0}], "near_atoms_angstrom": {"Ge3": [0.0, 0.0, 0.0], "Si108": [-1.59, -0.91, -1.49], "Si12": [1.17, -1.59, 1.39], "Ge11": [-1.58, 1.23, 1.43], "O163": [-2.37, -1.78, -0.38], "O200": [-1.13, 2.21, -2.3], "O172": [-2.64, 0.14, -2.15], "O211": [-1.18, -1.92, -2.69], "Ge20": [2.55, -0.15, 2.74], "Si19": [-0.16, 2.57, 2.8], "Si136": [-2.7, 1.74, -2.3], "Si2": [3.01, -2.54, 0.21], "O110": [1.84, 3.6, -0.05], "Si17": [-0.23, -2.95, 2.81], "O111": [3.67, 1.83, -0.09], "Si8": [-2.86, 2.94, 0.32], "Ge24": [-3.07, -0.16, 2.86]}, "PBEsol's initial-state changes of the near atoms' lines, with no hole, eV": {"Ge3 2p": 0.01, "Si108 2p": 0.0, "Si12 2p": 0.0, "Ge11 2p": -0.03, "O163 1s": 0.03, "O200 1s": 0.0, "O172 1s": 0.0, "O211 1s": -0.01, "Ge20 2p": -0.02, "Si19 2p": -0.02, "Si136 2p": -0.01, "Si2 2p": -0.01, "O110 1s": -0.03, "Si17 2p": 0.01, "O111 1s": -0.03, "Si8 2p": -0.01, "Ge24 2p": 0.0}}, {"charge": "−1", "net_spin_moment_mu_B": 0, "Fermi levels at which our DFT code's HSE06 has it lowest of the charges that stayed at the defect, in eV over the valence edge of Si₀.₅Ge₀.₅ where that layer comes nearest, in a gap of 0.93 eV": [0.14, 0.93], "place": "0.3 Å into the Si₀.₅Ge₀.₅ from interface 2", "atoms_with_a_hole": [{"atom": "Ge3", "which": "0.0 Å from the defect's centre", "place": "0.3 Å into the Si₀.₅Ge₀.₅ from interface 2", "bonds_angstrom": {"Si108": 2.394, "Si12": 2.464, "Ge11": 2.534}, "bond_angles_degrees": [87, 97, 101], "iao_charge": -0.3, "Ge 2p shift, eV": {"HSE06": -1.26, "r²SCAN": -1.24, "PBEsol": -1.1}, "parts_of_PBEsol's_shift_eV": {"initial_state": -1.28, "final_state": 0.18}, "change_eV": {"HSE06": -1.52, "r²SCAN": -1.5, "PBEsol": -1.31}, "parts_of_PBEsol's_change_eV": {"initial_state": -1.21, "final_state": -0.1}, "size_check_eV": 0.0}, {"atom": "O172", "which": "3.4 Å from the defect's centre", "place": "1.5 Å into the amorphous SiO₂ from interface 2", "bonds_angstrom": {"Si136": 1.594, "Si108": 1.657}, "bond_angles_degrees": [134], "iao_charge": -0.92, "O 1s shift, eV": {"HSE06": -1.57, "r²SCAN": -1.54, "PBEsol": -1.48}, "parts_of_PBEsol's_shift_eV": {"initial_state": -0.75, "final_state": -0.73}, "change_eV": {"HSE06": -0.79, "r²SCAN": -0.76, "PBEsol": -0.69}, "parts_of_PBEsol's_change_eV": {"initial_state": -0.61, "final_state": -0.08}, "size_check_eV": -0.01}], "near_atoms_angstrom": {"Ge3": [0.0, 0.0, 0.0], "Si108": [-1.76, -1.12, -1.17], "Si12": [0.79, -1.79, 1.5], "Ge11": [-1.8, 0.92, 1.53], "O200": [-1.45, 2.0, -2.09], "O163": [-2.6, -2.04, -0.12], "O172": [-2.89, -0.12, -1.85], "O211": [-1.43, -2.13, -2.43], "Ge20": [2.2, -0.43, 2.9], "O110": [1.57, 3.39, 0.16], "O111": [3.41, 1.61, 0.12], "Si19": [-0.48, 2.29, 2.97], "Si2": [2.68, -2.78, 0.44], "Si136": [-2.99, 1.46, -2.06], "O177": [0.84, 2.13, -3.4], "Si8": [-3.14, 2.66, 0.54], "Si15": [3.84, 0.72, 1.42]}, "PBEsol's initial-state changes of the near atoms' lines, with no hole, eV": {"Ge3 2p": -1.21, "Si108 2p": -0.69, "Si12 2p": -0.58, "Ge11 2p": -0.54, "O200 1s": -0.35, "O163 1s": -0.53, "O172 1s": -0.61, "O211 1s": -0.6, "Ge20 2p": -0.34, "O110 1s": -0.29, "O111 1s": -0.3, "Si19 2p": -0.33, "Si2 2p": -0.33, "Si136 2p": -0.42, "O177 1s": -0.27, "Si8 2p": -0.36, "Si15 2p": -0.27}}], "agreement_of_the_functionals_on_the_changes": {"margin": 0.1, "all methods": {"on_each_atom's_sign": {"agree": 2, "disagree": 0, "too_close_to_tell": 1}, "on_each_pair's_order": {"agree": 3, "disagree": 0}}, "r²SCAN against HSE06": {"on_each_atom's_sign": {"agree": 2, "disagree": 0, "too_close_to_tell": 1}, "on_each_pair's_order": {"agree": 3, "disagree": 0}, "mean_difference": 0.0133, "mean_absolute_difference_as_percent_of_the_mean_size": 2.6, "mean_absolute_difference_in_changes_between_atoms_as_percent_of_their_mean_size": 2.7}, "PBEsol against HSE06": {"on_each_atom's_sign": {"agree": 2, "disagree": 0}, "on_each_pair's_order": {"agree": 1, "disagree": 0}, "mean_difference": 0.155, "mean_absolute_difference_as_percent_of_the_mean_size": 13.4, "mean_absolute_difference_in_changes_between_atoms_as_percent_of_their_mean_size": 15.1}}, "median minutes for one hole on 32 CPUs, with each functional starting from the last one's orbitals": {"PBEsol": 5.7, "r²SCAN": 7.7, "HSE06": 31.8}, "run_times": ["single points of the ground state in VASP, in PBEsol, then r²SCAN, then HSE06, 3 runs (211 to 212 atoms): 2,927 to 3,762 s each on 32 vCPUs (AMD EPYC).", "single points with a core hole in VASP, in PBEsol, then r²SCAN, then HSE06, 9 runs (211 to 212 atoms): 1,985 to 6,262 s each on 32 vCPUs (AMD EPYC, Intel Xeon).", "single points with a core hole in VASP, in PBEsol, then r²SCAN (211 atoms): 1,011 s on 32 vCPUs (AMD EPYC)."]}